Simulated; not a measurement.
{"formula": "KTl2RhBr6", "space_group": "P2_1/c", "property": "electric field gradients and quadrupole couplings", "method": {"name": "r²SCAN+rVV10", "program": "dft", "known_error": "In our tests on 74 crystals, 83 quadrupole couplings of various elements lay typically 10% from the measured ones, and within 25% four times in five, though small ones can be far off."}, "notes": ["The gradients are for atoms at rest. Vzz is the tensor's principal value of largest size. A coupling is the size of eQVzz/h, for the isotope's tabulated quadrupole moment Q (Stone, IAEA, INDC(NDS)-0833, 2021). A site's number counts its element's sites in the structure's order.", "Spin–orbit coupling is left out, which can move the gradients at and beside Tl. In our tests it moved some heavy elements' by next to nothing, and Bi's in Bi₂Se₃ by over half.", "We haven't compared a gradient at Tl with measurement, so the known error doesn't cover it.", "The remaining notes are on the crystal's structure and ground state.", "In our tests on compounds of Rh, Ir, Pd, Pt or Au with oxygen or a halogen, the gap in r²SCAN+rVV10 was typically 30 to 50% narrower than HSE06's, which may itself be too wide."], "caution": "Some of these results are doubtful; see the notes after them.", "values": {"sites": {"K": {"Vzz_1e21_V_per_m2": 1.13, "asymmetry": 0.28, "isotope": "39K", "quadrupole_coupling_size_MHz": 1.65, "highest_NQR_line_MHz": 0.836}, "Tl": {"Vzz_1e21_V_per_m2": -3.56, "asymmetry": 0.72}, "Rh": {"Vzz_1e21_V_per_m2": 0.8, "asymmetry": 0.81}, "Br1": {"Vzz_1e21_V_per_m2": 35.9, "asymmetry": 0.14, "Vzz_axis": "towards a neighbouring Rh", "isotope": "79Br", "quadrupole_coupling_size_MHz": 268, "highest_NQR_line_MHz": 134}, "Br2": {"Vzz_1e21_V_per_m2": 38.9, "asymmetry": 0.16, "Vzz_axis": "towards a neighbouring Rh", "isotope": "79Br", "quadrupole_coupling_size_MHz": 290, "highest_NQR_line_MHz": 146}, "Br3": {"Vzz_1e21_V_per_m2": 35.3, "asymmetry": 0.28, "Vzz_axis": "towards a neighbouring Rh", "isotope": "79Br", "quadrupole_coupling_size_MHz": 263, "highest_NQR_line_MHz": 133}}}, "structure": {"cell": {"a": 7.023, "b": 8.266, "c": 12.402, "beta": 120.86}, "sites": [["K", "2a", 0, 0, 0], ["Tl", "4e", 0.2022, 0.0855, 0.7524], ["Rh", "2d", 0.5, 0, 0.5], ["Br", "4e", 0.1658, 0.1506, 0.4674], ["Br", "4e", 0.2926, 0.7375, 0.4368], ["Br", "4e", 0.395, 0.0507, 0.2781]], "relaxed_in": "r²SCAN+rVV10", "starting_structure": "a calculated one from the Alexandria database"}, "ground_state": {"method": "r²SCAN+rVV10", "program": "dft", "energy_above_hull_meV_per_atom": 39, "magnetic_order": "none"}, "notes_on_the_results": {"notes": ["By Löwdin's projections, Br1's p orbital along the axis of Vzz holds 1.60 electrons, and the two across it 1.87 each on average; Br2's p orbital along the axis of Vzz holds 1.58 electrons, and the two across it 1.90 each on average; Br3's p orbital along the axis of Vzz holds 1.60 electrons, and the two across it 1.88 each on average. These counts move charge from anions to cations, so they compare only between sites with like neighbours, and to about 0.03 electron. In our tests such counts followed large changes of a gradient, but not always those of about 10%.", "Where the asymmetry is near 1, Vzz's sign and axis say little."]}, "run_times": {"this_property": ["r²SCAN+rVV10 single point with electric field gradients (20 atoms, 72 k-points): 30 s on 16 vCPUs (Intel Xeon).", "r²SCAN+rVV10 single point (20 atoms, 72 k-points): 26 s on 16 vCPUs (Intel Xeon).", "Together these used 15 vCPU-minutes."]}}